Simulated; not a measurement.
{"formula": "AgScSnSeS2", "space_group": "Cmcm", "property": "elastic stiffness", "method": {"name": "r²SCAN, from the stresses under strains of about 1% with the atoms relaxed, at 0 K", "program": "dft", "known_error": "In our tests of r²SCAN on semiconductors and insulators without moments, the bulk modulus was typically 6% from the measured one (167 crystals), and the shear modulus 4%, mostly too high (57)."}, "notes": ["The constants are the independent ones, in Voigt's notation, with x along a and y in the plane of a and b.", "The first three moduli are a polycrystal's, as Hill's means of Reuss's and Voigt's bounds, and they give the sound speeds and the Debye temperature. The hydrostatic bulk modulus is a single crystal's, in the limit of zero pressure. The minimum conductivity is Cahill's estimate of what vibrations alone would carry in the same solid fully disordered, at high temperature, and isn't the crystal's.", "An elastically stable crystal can still have unstable vibrations.", "The values leave out spin–orbit coupling.", "The remaining notes are on the crystal's structure and ground state.", "r²SCAN puts Cu's and Ag's filled d levels too high, so such a compound's gap is typically 0.6 to 1.1 eV too narrow, and can close."], "caution": "Some of these results are doubtful; see the notes after them.", "values": {"bulk_modulus_GPa": 42.8, "shear_modulus_GPa": 22.4, "young_modulus_GPa": 57.3, "poisson_ratio": 0.28, "elastically_stable": true, "elastic_constants_GPa": {"C11": 86.5, "C12": 20.9, "C13": 30.5, "C22": 41.6, "C23": 27.6, "C33": 159, "C44": 10.5, "C55": 24.2, "C66": 24.4}, "density_g_per_cm3": 4.93, "hydrostatic_bulk_modulus_GPa": 36.1, "bulk_modulus_bounds_GPa": [36.1, 49.4], "shear_modulus_bounds_GPa": [19.2, 25.7], "universal_anisotropy_index": 2.1, "bulk_over_shear_modulus": 1.91, "young_moduli_along_x_y_z_GPa": [74.0, 33.8, 137], "linear_compressibilities_along_x_y_z_per_TPa": [6.18, 19.8, 1.66], "longitudinal_sound_speed_km_per_s": 3.84, "transverse_sound_speed_km_per_s": 2.13, "mean_sound_speed_km_per_s": 2.38, "debye_temperature_K": 248, "minimum_lattice_thermal_conductivity_W_per_m_K": 0.55}, "structure": {"cell": {"a": 3.821, "b": 14.02, "c": 10.424}, "sites": [["Ag", "4c", 0, 0.3455, 0.25], ["Sc", "4a", 0, 0, 0], ["Sn", "4c", 0, 0.6809, 0.25], ["Se", "4c", 0, 0.0429, 0.25], ["S", "8f", 0, 0.375, 0.0193]], "relaxed_in": "r²SCAN", "starting_structure": "a calculated one from the Open Quantum Materials Database"}, "ground_state": {"method": "r²SCAN", "program": "dft", "energy_above_hull_meV_per_atom": 88, "magnetic_order": "none"}, "notes_on_the_results": {"notes": ["The crystal is so anisotropic that its polycrystal's bulk modulus, and what follows from that, is only a rough guide."]}, "run_times": {"this_property": ["r²SCAN relaxation in a fixed cell for the elastic constants, 7 runs (12 atoms, 180 k-points): from 18 s (4 steps) to 32 s (5 steps) on 16 vCPUs (AMD EPYC), summing to 3.1 min."]}}